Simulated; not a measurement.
{"formula": "C11H9F3N4O7S", "space_group": "P-1", "property": "orbital make-up of the electronic states", "method": {"name": "r²SCAN+rVV10, with Löwdin's projections of the states", "program": "our DFT code", "known_error": "In our tests on 61 crystals, our DFT code and VASP agreed within 0.05 eV on a centre and 1 point on a share nine times in ten, but another choice of orbitals often changes a share by 10 to 60% of itself, and typically moves a centre by 0.1 eV, or by 0.3 for an early metal's d and 0.7 for a metal's p."}, "notes": ["Our DFT code projects the states on free atoms' orbitals, made orthogonal by Löwdin's method, and our own script averages over energy, so counts and shares are approximate.", "A shell's centre is the mean energy of the middle 80% of its filled states, over all its element's atoms, and its marks are the means around their 10% and 90% points. Its count includes its share of the bonds, so a formally empty shell has one too.", "What a shell has below the lowest energy that is counted, as in the 2s bands of N, O and F, is left out, so its count can be short.", "Energies are from the valence-band top, and states are counted down to −12 eV. A shell may have gaps between its marks, so its centre is a mean and needn't be a level. Weight in a distant band can pull a mark far out, and the centre too.", "The shares of the highest filled and the lowest empty state are means over any states that are degenerate with them. Those within 0.3 eV can differ, since a flatter band nearby can outweigh that state.", "The rest of the states lies in shells that aren't named, such as most elements' outer s, or in no orbital, as between the atoms.", "The remaining notes are on the crystal's structure and ground state.", "In a crystal of molecules, the gap in r²SCAN+rVV10 was typically 35 to 45% narrower than by G₀W₀ in our tests."], "values": {"filled_shells": {"C 2p": {"electrons_per_atom": 2.6, "centre_eV": -5.08, "lower_mark_eV": -9.6, "upper_mark_eV": -1.0}, "H 1s": {"electrons_per_atom": 0.7, "centre_eV": -5.77, "lower_mark_eV": -9.6, "upper_mark_eV": -3.6}, "O 2p": {"electrons_per_atom": 4.6, "centre_eV": -2.92, "lower_mark_eV": -7.7, "upper_mark_eV": -0.8}, "N 2p": {"electrons_per_atom": 2.4, "centre_eV": -6.63, "lower_mark_eV": -9.8, "upper_mark_eV": -2.1}, "S 3p": {"electrons_per_atom": 1.4, "centre_eV": -5.74, "lower_mark_eV": -9.7, "upper_mark_eV": -4.1}, "F 2p": {"electrons_per_atom": 5.1, "centre_eV": -5.69, "lower_mark_eV": -9.1, "upper_mark_eV": -3.9}}, "shares_within_0.3_eV_of_the_valence_band_top_percent": {"O 2p": 86, "C 2p": 12, "N 2p": 1, "the rest": 1}, "shares_within_0.3_eV_of_the_conduction_band_bottom_percent": {"O 2p": 40, "C 2p": 33, "N 2p": 24, "the rest": 3}, "shares_of_the_highest_filled_state_percent": {"O 2p": 89, "C 2p": 10, "N 2p": 1, "the rest": 1}, "shares_of_the_lowest_empty_state_percent": {"O 2p": 38, "C 2p": 36, "N 2p": 23, "the rest": 3}}, "structure": {"cell": {"a": 7.867, "b": 8.287, "c": 11.464, "alpha": 76.16, "beta": 80.76, "gamma": 88.04}, "sites": [["C", "2i", 0.0316, 0.167, 0.3375], ["C", "2i", 0.1249, 0.1848, 0.1181], ["C", "2i", 0.1677, 0.7197, 0.3439], ["C", "2i", 0.2913, 0.2194, 0.9144], ["C", "2i", 0.2988, 0.36, 0.8182], ["C", "2i", 0.3119, 0.0624, 0.8912], ["C", "2i", 0.3205, 0.2563, 0.2145], ["C", "2i", 0.3306, 0.3452, 0.6991], ["C", "2i", 0.3352, 0.0445, 0.7727], ["C", "2i", 0.3453, 0.187, 0.6794], ["C", "2i", 0.3931, 0.2752, 0.0964], ["H", "2i", -0.0152, 0.2849, 0.3557], ["H", "2i", 0.0075, 0.1441, 0.097], ["H", "2i", 0.0747, 0.9059, 0.6728], ["H", "2i", 0.0966, 0.0976, 0.4108], ["H", "2i", 0.306, 0.9553, 0.9676], ["H", "2i", 0.3386, 0.4542, 0.6245], ["H", "2i", 0.3477, 0.923, 0.7527], ["H", "2i", 0.371, 0.2781, 0.2914], ["H", "2i", 0.4812, 0.6849, 0.9533], ["O", "2i", 0.0571, 0.5387, 0.2167], ["O", "2i", 0.0723, 0.8393, 0.1329], ["O", "2i", 0.2075, 0.5443, 0.9384], ["O", "2i", 0.326, 0.038, 0.5363], ["O", "2i", 0.3085, 0.6443, 0.7488], ["O", "2i", 0.3378, 0.6777, 0.1404], ["O", "2i", 0.4263, 0.2896, 0.4734], ["N", "2i", 0.1549, 0.1996, 0.2256], ["N", "2i", 0.2685, 0.2288, 0.0381], ["N", "2i", 0.2695, 0.528, 0.8373], ["N", "2i", 0.3684, 0.1703, 0.5537], ["S", "2i", 0.1576, 0.6898, 0.1904], ["F", "2i", 0.0093, 0.7412, 0.4029], ["F", "2i", 0.2381, 0.5881, 0.4114], ["F", "2i", 0.262, 0.8542, 0.3382]], "relaxed_in": "r²SCAN+rVV10", "starting_structure": "a measured one from the Crystallography Open Database"}, "ground_state": {"method": "r²SCAN+rVV10", "program": "our DFT code", "energy_above_hull_meV_per_atom": 438, "magnetic_order": "none"}, "notes_on_the_results": {"notes": ["The remaining notes are on the crystal's structure and ground state.", "Its volume ends 5% smaller than in the measured structure from which it began. The calculation leaves out thermal and zero-point expansion."]}, "run_times": {"this_property": ["Our DFT code, r²SCAN+rVV10 single point with density of states (70 atoms, 36 k-points, 245-point k-mesh for the density of states): 6.3 min on 16 vCPUs (Intel Xeon)."]}}